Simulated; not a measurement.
{"formula": "LiSrAgGeS4", "space_group": "I-4", "property": "electric field gradients and quadrupole couplings", "method": {"name": "r²SCAN", "program": "dft", "known_error": "In our tests on 74 crystals, 83 quadrupole couplings of various elements lay typically 10% from the measured ones, and within 25% four times in five, though small ones can be far off."}, "notes": ["The gradients are for atoms at rest. Vzz is the tensor's principal value of largest size. A coupling is the size of eQVzz/h, for the isotope's tabulated quadrupole moment Q (Stone, IAEA, INDC(NDS)-0833, 2021).", "The remaining notes are on the crystal's structure and ground state.", "r²SCAN puts Cu's and Ag's filled d levels too high, so such a compound's gap is typically 0.6 to 1.1 eV too narrow, and can close."], "values": {"sites": {"Li": {"Vzz_1e21_V_per_m2": 0.173, "asymmetry": 0.0, "Vzz_axis": "along c", "isotope": "7Li", "quadrupole_coupling_size_MHz": 0.168, "highest_NQR_line_MHz": 0.084}, "Ag": {"Vzz_1e21_V_per_m2": 13.7, "asymmetry": 0.0}, "Sr": {"Vzz_1e21_V_per_m2": -1.27, "asymmetry": 0.0, "isotope": "87Sr", "quadrupole_coupling_size_MHz": 9.36, "highest_NQR_line_MHz": 1.56}, "Ge": {"Vzz_1e21_V_per_m2": 1.06, "asymmetry": 0.0, "isotope": "73Ge", "quadrupole_coupling_size_MHz": 5.02, "highest_NQR_line_MHz": 0.836}, "S": {"Vzz_1e21_V_per_m2": 13.2, "asymmetry": 0.21, "isotope": "33S", "quadrupole_coupling_size_MHz": 22.1, "highest_NQR_line_MHz": 11.1}}}, "structure": {"cell": {"a": 6.679, "c": 7.802}, "sites": [["Li", "2a", 0, 0, 0], ["Ag", "2b", 0, 0, 0.5], ["Sr", "2c", 0, 0.5, 0.25], ["Ge", "2d", 0, 0.5, 0.75], ["S", "8g", 0.1846, 0.2987, 0.9112]], "relaxed_in": "r²SCAN", "starting_structure": "a calculated one from the Open Quantum Materials Database"}, "ground_state": {"method": "r²SCAN", "program": "dft", "energy_above_hull_meV_per_atom": 1, "magnetic_order": "none"}, "run_times": {"this_property": ["r²SCAN single point with electric field gradients (8 atoms, 6×6×6 k-mesh): 13 s on 4 vCPUs (Intel Xeon)."]}}